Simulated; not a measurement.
{"formula": "TaNbAu2", "space_group": "Pmma", "property": "electric field gradients and quadrupole couplings", "method": {"name": "r²SCAN", "program": "dft", "known_error": "These runs use's own PAW data, which differ from the ground state's."}, "notes": ["The gradients are for atoms at rest. Vzz is the tensor's principal value of largest size. A coupling is the size of eQVzz/h, for the isotope's tabulated quadrupole moment Q (Stone, IAEA, INDC(NDS)-0833, 2021). A site's number counts its element's sites in the structure's order.", "Spin–orbit coupling is left out, which can move the gradients at and beside Ta and Au. In our tests it moved some heavy elements' by next to nothing, and Bi's in Bi₂Se₃ by over half."], "caution": "Some of these results are doubtful; see the notes after them.", "values": {"sites": {"Ta": {"Vzz_1e21_V_per_m2": 4.43, "asymmetry": 0.95, "isotope": "181Ta", "quadrupole_coupling_size_MHz": 339, "highest_NQR_line_MHz": 65.7}, "Nb": {"Vzz_1e21_V_per_m2": -1.53, "asymmetry": 0.18, "isotope": "93Nb", "quadrupole_coupling_size_MHz": 11.8, "highest_NQR_line_MHz": 1.96}, "Au1": {"Vzz_1e21_V_per_m2": 5.09, "asymmetry": 0.87, "Vzz_axis": "along a", "isotope": "197Au", "quadrupole_coupling_size_MHz": 67.3, "highest_NQR_line_MHz": 37.7}, "Au2": {"Vzz_1e21_V_per_m2": -4.34, "asymmetry": 0.94, "Vzz_axis": "along c", "isotope": "197Au", "quadrupole_coupling_size_MHz": 57.4, "highest_NQR_line_MHz": 32.6}}}, "structure": {"cell": {"a": 3.792, "b": 4.278, "c": 8.705}, "sites": [["Ta", "2e", 0.25, 0, 0.1282], ["Nb", "2f", 0.25, 0.5, 0.8708], ["Au", "2e", 0.25, 0, 0.6305], ["Au", "2f", 0.25, 0.5, 0.3714]], "relaxed_in": "r²SCAN", "starting_structure": "a calculated one from the Alexandria database"}, "ground_state": {"method": "r²SCAN", "program": "dft", "energy_above_hull_meV_per_atom": 50, "magnetic_order": "none"}, "notes_on_the_results": {"notes": ["At Au1, a coarser mesh of k-points changes the gradient by 13%.", "At Au2, a coarser mesh of k-points changes the gradient by 13%.", "By Löwdin's projections in the DFT code, Au1's d orbitals hold 9.64 electrons, and dxy + dx²−y² − (dxz + dyz)/2 − dz² is −0.01, with z along the axis of Vzz; Au2's d orbitals hold 9.64 electrons, and dxy + dx²−y² − (dxz + dyz)/2 − dz² is +0.03, with z along the axis of Vzz. These counts move charge from anions to cations, so they compare only between sites with like neighbours, and to about 0.03 electron. A positive imbalance makes Vzz more positive, but uneven p orbitals, which aren't counted, often outweigh it.", "The gradient at Au1 and Au2 is less sure than the known error says. Those of linear gold(I) were 11 to 38% too small, and those of square-planar gold(III) up to 1.9 mm/s off, most of all where the measured one is near zero.", "At Ta and Nb, a coarser mesh of k-points may change the gradient by up to a quarter, or by 0.04 × 10²¹ V/m² where it is small.", "Where the asymmetry is near 1, Vzz's sign and axis say little."]}, "run_times": {"this_property": ["r²SCAN single point with electric field gradients (8 atoms, 2,744 k-points): 86 s on 4 vCPUs (Intel Xeon).", "r²SCAN single point with electric field gradients on a coarser k-mesh as a check (8 atoms, 1,320 k-points): 2.8 min on 4 vCPUs (Intel Xeon).", "r²SCAN single point (8 atoms, 648 k-points): 63 s on 4 vCPUs (Intel Xeon).", "Together these used 21 vCPU-minutes."]}}